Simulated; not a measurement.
{"formula": "CaLa2Co9", "space_group": "R-3m", "property": "relaxed structure and formation energy", "method": {"name": "r²SCAN", "program": "dft", "known_error": "On magnetic metals in our tests, it missed measured formation enthalpies by 0.08 eV per atom and volumes by 2% on average. Its competing phases and elements may have used any of our builds. Put on one zero, their energies agreed within 0.13 meV per atom in nine of ten, but about one magnetic run in fifty ended in another state."}, "notes": ["A learned potential took the relaxation's first steps, and DFT finished it. No distortion of lower symmetry was looked for, except any that an order of spins or orbitals brings, so the crystal may be unstable against one.", "The hull is built from a list of measured and predicted phases of these elements, in the same method. Most of those were relaxed by a learned potential and then loosely by DFT, which in a few left the potential's cell as it was.", "In our tests the cohesive energies of 22 transition metals missed by 0.4 eV per atom on average, and a compound carries its elements' errors in proportion.", "The states at the Fermi level are averaged over about 0.1 eV.", "A label such as Co1 counts that element's sites, in the structure's order.", "Our list of phases has no other structure of this formula, so none was compared.", "r²SCAN puts the magnetic metals Cr, Fe and Co too low in energy beside many of their compounds, so one that has been made can seem unstable, most of all where that element is among its competing phases. In our tests, the formation energies of CoSb, Co₂P, Zr₂Co, HfCo₂, FeGe, FeSi and Cr₃Si lay about 0.1 to 0.2 eV per atom above measured ones, but those of Pt's alloys with Cr or Fe (CrPt₃, FePt, FePt₃ and Fe₃Pt) lay about as far below.", "r²SCAN can give a metal moments that are too large, or that the real one lacks, and can choose the wrong order."], "values": {"formation_energy_eV_per_atom": 0.084, "energy_above_hull_meV_per_atom": 109, "cohesive_energy_eV_per_atom": 4.29, "band_gap_eV": 0.0, "states_at_fermi_level_per_eV_per_atom": 0.7, "unenhanced_sommerfeld_coefficient_mJ_per_K2_per_mol_of_atoms": 1.66, "density_g_per_cm3": 7.58, "volume_Å3_per_atom": 15.49, "magnetic_order": "ferromagnetic", "kind_of_order_is_decided_in_this_method": true, "net_moment_μB_per_formula_unit": 12.41, "dimensions_of_bonding": 3, "is_polar": false, "nearest_neighbours_Å": {"Co–Co": 2.34, "Ca–Co": 2.97, "La–Co": 3.02}, "neighbours": {"Ca": "18 Co (6 at 2.97 and 12 at 3.18 Å) and 2 La at 3.48 Å", "La": "12 Co (9 at 3.02 and 3 at 3.20 Å), 3 La at 3.19 Å and 1 Ca at 3.48 Å", "Co1": "6 Co at 2.59 Å and 6 La at 3.02 Å [icosahedron]", "Co2": "6 Co (3 at 2.34 and 3 at 2.46 Å) and 3 Ca at 2.97 Å", "Co3": "7 Co at 2.34 to 2.73 Å, 3 La (2 at 3.02 and 1 at 3.20 Å) and 2 Ca at 3.18 Å [icosahedron]"}, "lowest_mixture_of_other_formulas": [{"formula": "LaCo3", "space_group": "R-3m", "share_of_atoms": 0.567, "formation_energy_eV_per_atom": -0.036, "structure_is_from": "Alexandria"}, {"formula": "LaCo13", "space_group": "Fm-3c", "share_of_atoms": 0.35, "formation_energy_eV_per_atom": -0.012, "structure_is_from": "the Materials Project"}, {"formula": "Ca", "share_of_atoms": 0.083}], "energy_above_that_mixture_meV_per_atom": 109}, "structure": {"cell": {"a": 5.132, "c": 24.446}, "sites": [["Ca", "3a", 0, 0, 0], ["La", "6c", 0, 0, 0.1423], ["Co", "3b", 0, 0, 0.5], ["Co", "6c", 0, 0, 0.3273], ["Co", "18h", 0.156, 0.844, 0.4103]], "relaxed_in": "r²SCAN", "before_relaxation": {"source": "a calculated one from the Alexandria database", "space_group": "R-3m", "cell": {"a": 5.049, "c": 24.853}, "sites": [["Ca", "3a", 0, 0, 0], ["La", "6c", 0, 0, 0.1393], ["Co", "3b", 0, 0, 0.5], ["Co", "6c", 0, 0, 0.3322], ["Co", "18h", 0.1637, 0.8363, 0.4114]]}}, "notes_on_the_results": {"notes": ["The formation energy is relative to fcc Ca, double hcp La and ferromagnetic fcc Co (lower in r²SCAN than its usual form)."]}, "run_times": {"relaxation_and_ground_state": ["The learned potential PET-OMat, first guess at the structure, which DFT may not use (12 atoms): 9 s on 4 vCPUs (AMD EPYC).", "r²SCAN single point, 9 runs (12 atoms): from 13 s (196 k-points, light settings) to 55 s (196 k-points, spin-polarised, light settings) on 4 vCPUs, summing to 3.6 min.", "r²SCAN single point, 12 runs (spin-polarised): from 16 s (12 atoms, 196 k-points, light settings) to 1.9 min (24 atoms, 256 k-points) on 16 vCPUs, summing to 7.5 min.", "r²SCAN relaxation, 6 runs (spin-polarised): from 36 s (12 atoms, 192 k-points, 3 steps) to 15 min (48 atoms, 60 k-points, 19 steps) on 16 vCPUs (Intel Xeon), summing to 21 min.", "r²SCAN single point (12 atoms, 196 k-points, spin-polarised, light settings): 54 s on 4 vCPUs (Intel Xeon).", "r²SCAN single point (24 atoms, 98 k-points, spin-polarised, light settings): 25 s on 16 vCPUs (Intel Xeon).", "r²SCAN single point with band energies (12 atoms, 512 k-points, bands at 150 k-points, spin-polarised): 51 s on 16 vCPUs (Intel Xeon).", "Together these used 8.3 vCPU-hours."]}}